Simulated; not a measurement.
{"formula": "RbEuCr2O8", "space_group": "C2/m", "property": "effective masses", "method": {"name": "r²SCAN without spin–orbit coupling or phonons, as the bare bands' conductivity masses, averaged over each edge's carriers at 300 K", "program": "The DFT code and BoltzTraP2 26.3.1"}, "notes": ["A carrier's mass is the harmonic mean over directions.", "The distance to the next band is the least at one k-point, among the states within 0.1 eV of the edge.", "A density-of-states mass is that of one band with both spins which would hold as many carriers.", "Spin–orbit coupling on its heavy atoms can change the masses markedly.", "The moments are held in their order, which a real crystal may have lost at 300 K. Another order, even of nearly the same energy, can halve or double a heavy mass.", "Values are capped at 50 mₑ. A heavier mass is only rough, and the interpolation's noise can make it far too light.", "Coordinates of k are in the reciprocal axes of the conventional cell.", "The remaining notes are on the crystal's structure and ground state.", "r²SCAN puts Eu's filled 4f levels too high, which narrows the gap of a compound of divalent Eu or closes it, and its volume can be 5% too small. It also binds trivalent Eu too weakly, by about 0.6 eV for each Eu atom beyond its usual error, in our test against measurement.", "Beside the open 4f shell of trivalent Ce, Eu or Yb, the gap in r²SCAN usually opens at the 4f levels, and was 4 to 8 times too narrow in our tests on five oxides.", "r²SCAN can choose the wrong magnetic order, or give one to a crystal that really has none."], "caution": "Some of these results are doubtful; see the notes after them.", "structure": {"cell": {"a": 9.041, "b": 5.851, "c": 8.387, "beta": 93.74}, "sites": [["Rb", "2a", 0, 0, 0], ["Eu", "2c", 0, 0, 0.5], ["Cr", "4i", 0.3811, 0, 0.7186], ["O", "4i", 0.2487, 0, 0.5747], ["O", "4i", 0.3146, 0, 0.8905], ["O", "8j", 0.0165, 0.2671, 0.2995]], "relaxed_in": "r²SCAN", "starting_structure": "a guess, made by putting other elements into another crystal's structure, and relaxing or resizing it with learned potentials"}, "values": {"electron_mass_mₑ": 22, "electron_masses_by_direction_mₑ": {"along a": 10, "along b": 25, "normal to the ab plane": "over 50"}, "electron_density_of_states_mass_mₑ": 9.8, "effective_density_of_conduction_states_at_300_K_per_cm3": 7.7e+20, "conduction_bottom_at": "zone-boundary point k = (0, 0, 0.5)", "distance_to_the_next_conduction_band_of_its_spin_eV": 1.96, "distance_to_the_conduction_bottom_of_the_other_spin_eV": 2.04, "hole_mass_mₑ": 11, "hole_masses_by_direction_mₑ": {"along a": 4.8, "along b": 16, "normal to the ab plane": "over 50"}, "hole_density_of_states_mass_mₑ": 6.8, "effective_density_of_valence_states_at_300_K_per_cm3": 4.4e+20, "valence_top_at": "zone-boundary point k = (1, 0, 0)", "distance_to_the_next_valence_band_of_its_spin_eV": 0.01, "distance_to_the_valence_top_of_the_other_spin_eV": 0.42}, "ground_state": {"method": "r²SCAN", "program": "dft", "energy_above_hull_meV_per_atom": 0, "magnetic_order": "ferromagnetic", "kind_of_order_is_decided_in_this_method": false}, "notes_on_the_results": {"notes": ["Electrons, whose edge lies at the zone-boundary point k = (0, 0, 0.5): 10.2 mₑ along a, 24.9 along b and 710 normal to the ab plane, with a harmonic mean of 21.5. Their density-of-states mass, that of one band with both spins which would hold as many carriers as all their valleys do, is 9.78 mₑ. At the edge's own wavevector, the next band of its spin lies 2.01 eV higher. Among the states within 0.1 eV of the edge, that vertical distance falls to about 1.96 eV. The other spin's edge lies about 2.04 eV higher.", "Holes, whose edge lies at the zone-boundary point k = (1, 0, 0): 4.80 mₑ along a, 15.9 along b and 210 normal to the ab plane, with a harmonic mean of 10.9. Their density-of-states mass, that of one band with both spins which would hold as many carriers as all their valleys do, is 6.75 mₑ. At the edge's own wavevector, the next band of its spin lies 0.18 eV lower. Among the states within 0.1 eV of the edge, that vertical distance falls to about 0.01 eV. The other spin's edge lies about 0.42 eV lower.", "HSE06 puts the conduction bottom near k = (0, 0.33, 0), so the electrons' masses may differ from these.", "HSE06 puts the valence top at zone-boundary point k = (0, 0, 0.5), so the holes' masses may differ from these.", "The gap of these bands, 0.68 eV, is well under HSE06's, 3.35, so their edges may be other states than the real ones, or have other shapes.", "The remaining notes are on the crystal's structure and ground state.", "Its Eu has a moment of about 6 μB, which marks it as trivalent, or nearly so. The real trivalent ion has no moment in its ground state, since its orbital moment, which is left out here, cancels its spin. r²SCAN also puts its one empty majority-spin 4f level at or just above the Fermi level, which closes any real gap or makes it far too narrow.", "The magnetic order is undecided, since the lowest states are too close to rank with confidence."], "on_the_method": {"known_error": "We have no test on magnets or on bands as narrow as its electrons' and holes', whose masses depend strongly on the functional, and whose real carriers often hop as small polarons."}}, "run_times": {"this_property": ["r²SCAN single point with band energies, 5 runs (12 atoms, 196 k-points, spin-polarised): from 17 s (bands at 320 k-points) to 23 s (bands at 28 k-points) on 16 vCPUs, summing to 97 s.", "BoltzTraP2, band interpolation and Boltzmann transport (12 atoms, 8 bands, 365 irreducible k-points): 6 s on 4 vCPUs (AMD EPYC).", "Together these used 26 vCPU-minutes."]}}